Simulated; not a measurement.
{"formula": "Ba3In(BO3)3", "space_group": "R-3", "property": "Seebeck coefficient against doping and temperature", "of": {"carriers": "electrons"}, "method": {"name": "Boltzmann equation at a constant relaxation time, on HSE06's bands with spin–orbit coupling, as our own script fitted them to its levels and r²SCAN's", "program": "The DFT code and BoltzTraP2 26.3.1", "known_error": "In our only tests with gaps over 1 eV in r²SCAN, on three oxides and TiCoSb, whose gaps reach 2.2 eV, it fell short of all 14 measured coefficients, typically by a third."}, "notes": ["BoltzTraP2 interpolated the bands from 92 k-points that symmetry leaves distinct, and misses further points near the edges by about 2 meV.", "Each mass is that of one parabolic band with as many electrons and the same conductivity or Seebeck coefficient.", "The values without an axis are for grains of all orientations side by side.", "While one sign of carrier conducts, the coefficient depends on how the relaxation time changes with energy, and not on its length. The second set of values has scattering in proportion to the density of states, which in doped crystals missed measurements by more, nearly always falling short, and sometimes had the wrong sign.", "The highest power factor is sought among the dopings of 10¹⁷ to 10²¹ per cm³ that give the coefficient the carriers' own sign, and leave the Fermi level within 0.5 eV of the gap.", "Doping only moves the Fermi level in the static crystal's bands, which is crude at 10²¹ per cm³. Phonon drag and polarons are left out, and whether the crystal can be so doped or so heated isn't calculated.", "The remaining notes are on the crystal's structure and ground state.", "The gap in r²SCAN is typically 20 to 30% too narrow, by our tests."], "structure": {"cell": {"a": 12.781, "c": 9.401}, "sites": [["Ba", "18f", 0.0388, 0.4701, 0.3055], ["In", "3a", 0, 0, 0], ["In", "3b", 0, 0, 0.5], ["B", "18f", 0.0553, 0.1864, 0.235], ["O", "18f", 0.0114, 0.2579, 0.1866], ["O", "18f", 0.032, 0.8834, 0.1451], ["O", "18f", 0.0496, 0.1621, 0.3799]], "relaxed_in": "r²SCAN", "starting_structure": "a calculated one from the Materials Project"}, "values": {"net_doping_per_cm3": [1e+18, 1e+19, 1e+20, 1e+21], "seebeck_coefficient_microvolt_per_K": {"300 K": [-432, -239, -84, -14], "600 K": [-523, -327, -147, -23], "900 K": [-575, -378, -189, -31]}, "seebeck_coefficient_with_scattering_by_density_of_states_microvolt_per_K": {"300 K": [-380, -191, -51, 17], "600 K": [-468, -273, -98, 26], "900 K": [-518, -321, -134, 23]}, "seebeck_coefficient_by_axis_microvolt_per_K": {"a": {"300 K": [-431, -238, -83, -10], "600 K": [-521, -325, -144, -15], "900 K": [-572, -374, -185, -22]}, "c": {"300 K": [-433, -240, -85, -20], "600 K": [-526, -329, -150, -33], "900 K": [-580, -383, -195, -43]}}, "conductivity_over_relaxation_time_1e18_per_ohm_m_s": {"300 K": [0.044, 0.44, 4.1, 24], "600 K": [0.041, 0.41, 3.8, 22], "900 K": [0.037, 0.37, 3.4, 19]}, "conductivity_over_relaxation_time_by_axis_1e18_per_ohm_m_s": {"a": {"300 K": [0.04, 0.4, 3.6, 20], "600 K": [0.037, 0.36, 3.4, 18], "900 K": [0.033, 0.32, 3.0, 16]}, "c": {"300 K": [0.052, 0.52, 4.9, 33], "600 K": [0.049, 0.49, 4.6, 30], "900 K": [0.045, 0.45, 4.3, 26]}}, "fermi_level_above_the_conduction_band_bottom_eV": {"300 K": [-0.06, 0.0, 0.12, 0.45], "600 K": [-0.19, -0.06, 0.09, 0.43], "900 K": [-0.33, -0.15, 0.06, 0.4]}, "conductivity_mass_in_electron_masses": {"300 K": [0.64, 0.65, 0.69, 1.2], "600 K": [0.69, 0.69, 0.74, 1.3], "900 K": [0.77, 0.77, 0.82, 1.5]}, "seebeck_mass_in_electron_masses": {"300 K": [0.62, 0.62, 0.63, 0.48], "600 K": [0.63, 0.63, 0.64, 0.39], "900 K": [0.63, 0.63, 0.63, 0.35]}, "highest_power_factor_over_relaxation_time_1e10_W_per_m_K2_s": {"300 K": 3.2, "600 K": 8.2, "900 K": 13}, "doping_at_that_power_factor_per_cm3": {"300 K": 4e+19, "600 K": 1e+20, "900 K": 1e+20}, "seebeck_coefficient_at_that_power_factor_microvolt_per_K": {"300 K": -137, "600 K": -144, "900 K": -161}, "gap_of_these_bands_eV": 5.46}, "ground_state": {"method": "r²SCAN", "program": "dft", "energy_above_hull_meV_per_atom": 0, "magnetic_order": "none"}, "notes_on_the_results": {"notes": ["The bands are r²SCAN's, corrected by a fit to HSE06's own levels at 34 k-points. Near the edges the fit misses a point that is left out of it by about 2 meV, on average.", "The bands have a gap of 5.46 eV, against a gap of 4.37 eV in r²SCAN with spin–orbit coupling.", "Within 0.3 eV of their bottom, the conduction bands have minima at Γ (one valley)."]}, "run_times": {"this_property": ["r²SCAN+SOC single point with band energies, 6 runs (32 atoms, 3×3×3 k-mesh): from 16 s (bands at 4 k-points) to 55 s (bands at 41 k-points) on 16 vCPUs (AMD EPYC), summing to 3.6 min.", "Gaussian-process model of a hybrid's correction to the bands, 3 runs: 1 to 2 s each on 4 vCPUs (Intel Xeon), summing to 4 s.", "HSE06+SOC single point with band energies, 4 runs (32 atoms, 2×2×2 k-mesh, light settings): from 96 s (bands at 6 k-points) to 2.5 min (bands at 9 k-points) on 32 vCPUs (AMD EPYC), summing to 7.8 min.", "BoltzTraP2, band interpolation and Boltzmann transport (32 atoms, 19 bands, 92 irreducible k-points): 6 s on 4 vCPUs (Intel Xeon).", "BoltzTraP2, band interpolation and search for valleys (32 atoms, 19 bands, 92 irreducible k-points): 2 s on 4 vCPUs (Intel Xeon).", "Together these used 5.2 vCPU-hours."]}}